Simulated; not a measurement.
{"formula": "Ca2AgGaF8", "space_group": "Cmmm", "property": "orbital make-up of the electronic states", "method": {"name": "r²SCAN, with Löwdin's projections of the states", "program": "our DFT code", "known_error": "In our tests on 61 crystals, our DFT code and VASP agreed within 0.05 eV on a centre and 1 point on a share nine times in ten, but another choice of orbitals often changes a share by 10 to 60% of itself, and typically moves a centre by 0.1 eV, or by 0.3 for an early metal's d and 0.7 for a metal's p."}, "notes": ["Our DFT code projects the states on free atoms' orbitals, made orthogonal by Löwdin's method, and our own script averages over energy, so counts and shares are approximate.", "A shell's centre is the mean energy of the middle 80% of its filled states, over all its element's atoms, and its marks are the means around their 10% and 90% points. Its count includes its share of the bonds, so a formally empty shell has one too.", "What a shell has below the lowest energy that is counted, as in the 2s bands of N, O and F, is left out, so its count can be short.", "Energies are from the valence-band top, and states are counted down to −12 eV, or −17 for Ga 4s. A shell may have gaps between its marks, so its centre is a mean and needn't be a level. Weight in a distant band can pull a mark far out, and the centre too.", "The shares of the highest filled and the lowest empty state are means over any states that are degenerate with them. Those within 0.3 eV can differ, since a flatter band nearby can outweigh that state.", "The empty d shell of Ca is projected on for the shares, and not for the counts.", "The d shell of Ca is wide enough to take in part of the neighbours' states, so its weight in the filled states can be too high.", "The remaining notes are on the crystal's structure and ground state.", "r²SCAN puts Cu's and Ag's filled d levels too high, so such a compound's gap is typically 1 to 2 eV too narrow, and can close."], "caution": "Some of these results are doubtful; see the notes after them.", "values": {"filled_shells": {"Ag 4d": {"electrons_per_atom": 9.9, "centre_eV": -1.16, "lower_mark_eV": -3.0, "upper_mark_eV": -0.3}, "Ga 4s": {"electrons_per_atom": 0.4, "centre_eV": -7.82, "lower_mark_eV": -7.9, "upper_mark_eV": -7.7}, "Ga 4p": {"electrons_per_atom": 0.5, "centre_eV": -5.96, "lower_mark_eV": -6.2, "upper_mark_eV": -4.9}, "F 2p": {"electrons_per_atom": 5.7, "centre_eV": -4.4, "lower_mark_eV": -6.0, "upper_mark_eV": -3.6}}, "shares_within_0.3_eV_of_the_valence_band_top_percent": {"Ag 4d": 76, "F 2p": 19, "Ca 3d": 1, "the rest": 4}, "shares_within_0.3_eV_of_the_conduction_band_bottom_percent": {"Ga 4s": 6, "F 2p": 5, "Ag 4d": 3, "the rest": 85}, "shares_of_the_highest_filled_state_percent": {"Ag 4d": 73, "F 2p": 23, "the rest": 4}, "shares_of_the_lowest_empty_state_percent": {"Ga 4s": 6, "F 2p": 4, "Ag 4d": 3, "the rest": 87}}, "structure": {"cell": {"a": 6.958, "b": 7.041, "c": 7.173}, "sites": [["Ag", "2a", 0, 0, 0], ["Ca", "4l", 0, 0.5, 0.2543], ["Ga", "2d", 0, 0, 0.5], ["F", "4g", 0.3158, 0, 0], ["F", "4h", 0.2787, 0, 0.5], ["F", "8n", 0, 0.1866, 0.3117]], "relaxed_in": "r²SCAN", "starting_structure": "a calculated one from the Alexandria database"}, "ground_state": {"method": "r²SCAN", "program": "our DFT code", "energy_above_hull_meV_per_atom": 51, "magnetic_order": "none"}, "notes_on_the_results": {"notes": ["The rest of the states lies in shells that aren't named, such as most elements' outer s, or in no orbital, as between the atoms. At the conduction-band bottom it is so large that the named shells are a poor description. Most metals' empty p shells aren't projected on, so their neighbours' counts and shares take in part of that weight."]}, "run_times": {"this_property": ["Our DFT code, r²SCAN single point with density of states, 2 runs (12 atoms, 100 k-points, 968-point k-mesh for the density of states): 12 to 13 s each on 16 vCPUs (AMD EPYC).", "Of these, the runs added for the analysis of the shells (methods run: r²SCAN) used 3.2 vCPU-minutes.", "Of these, the runs added for the analysis of the band edges (methods run: r²SCAN) used 3.5 vCPU-minutes.", "A calculation may also rest on runs that weren't added for it."]}}